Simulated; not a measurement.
{"formula": "GdRh5", "space_group": "P6/mmm", "property": "Bader charges", "method": {"name": "r²SCAN, with Bader's analysis of the density", "program": "our DFT code", "known_error": "In our tests on over 100 crystals, our DFT code's and VASP's mean charges of an element differed by 0.01 e in the median, and by about 0.3 e at most, in perchlorates, where our DFT code's match a calculation with all the electrons."}, "notes": ["A Bader charge is not an oxidation state: in a salt it's usually smaller, and in an alloy it also counts how the atoms share the space.", "Our own script averages the atoms' charges, and gives any maximum of the density on a bond between two like atoms of a non-metal or metalloid to those atoms.", "Electrons between the atoms, as in an electride, count as an atom's unless the density has a maximum there.", "The remaining notes are on the crystal's structure and ground state.", "r²SCAN can choose the wrong magnetic order in a metal."], "caution": "The crystal's structure or ground state is in some doubt; see the notes after the results.", "values": {"mean_charges_e": {"Gd": 1.71, "Rh": -0.34}, "mean_basin_volumes_Å3": {"Gd": 16.6, "Rh": 16.8}}, "structure": {"cell": {"a": 5.196, "c": 4.293}, "sites": [["Gd", "1a", 0, 0, 0], ["Rh", "2c", "1/3", "2/3", 0], ["Rh", "3g", 0.5, 0, 0.5]], "relaxed_in": "r²SCAN", "starting_structure": "a measured one from the Crystallography Open Database"}, "ground_state": {"method": "r²SCAN", "program": "our DFT code", "energy_above_hull_meV_per_atom": 70, "magnetic_order": "ferromagnetic", "kind_of_order_is_decided_in_this_method": false}, "notes_on_the_results": {"notes": ["The remaining notes are on the crystal's structure and ground state.", "The magnetic order is undecided, since the lowest states are too close to rank with confidence."]}, "run_times": {"this_property": ["Our DFT code, r²SCAN single point with Bader charges (6 atoms, 1,200 k-points, spin-polarised): 2.2 min on 4 vCPUs (AMD EPYC)."]}}